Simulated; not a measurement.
{"formula": "LaCH", "space_group": "C2/m", "property": "relaxed structure and formation energy", "method": {"name": "r²SCAN", "program": "dft", "known_error": "On compounds other than oxides and halides in our tests, it missed measured formation enthalpies by 0.06 eV per atom and volumes by 1.6% on average. Its competing phases and elements may have used any of our builds. Put on one zero, their energies agreed within 0.13 meV per atom in nine of ten, but about one magnetic run in fifty ended in another state."}, "notes": ["A learned potential took the relaxation's first steps, and DFT finished it. No distortion of lower symmetry was looked for, except any that an order of spins or orbitals brings, so the crystal may be unstable against one.", "The hull is built from a list of measured and predicted phases of these elements, in the same method. Most of those were relaxed by a learned potential and then loosely by DFT, which in a few left the potential's cell as it was.", "The states at the Fermi level are averaged over about 0.1 eV.", "The formation energy leaves out zero-point energy, which matters with so much hydrogen.", "The formation energy is relative to double hcp La, graphite and H₂ molecules.", "Our list of phases has no other structure of this formula, so none was compared."], "structure": {"cell": {"a": 7.302, "b": 4.012, "c": 6.694, "beta": 94.98}, "sites": [["La", "4i", 0.1485, 0, 0.2447], ["C", "4i", 0.4311, 0, 0.0558], ["H", "4i", 0.1864, 0, 0.611]], "relaxed_in": "r²SCAN", "before_relaxation": {"source": "a calculated one from the Open Quantum Materials Database", "space_group": "C2/m", "cell": {"a": 7.296, "b": 3.98, "c": 6.681, "beta": 94.82}, "sites": [["La", "4i", 0.1482, 0, 0.2452], ["C", "4i", 0.4303, 0, 0.056], ["H", "4i", 0.1857, 0, 0.611]]}}, "values": {"formation_energy_eV_per_atom": -0.552, "energy_above_hull_meV_per_atom": 0, "cohesive_energy_eV_per_atom": 5.18, "band_gap_eV": 0.0, "states_at_fermi_level_per_eV_per_atom": 0.3, "unenhanced_sommerfeld_coefficient_mJ_per_K2_per_mol_of_atoms": 0.71, "density_g_per_cm3": 5.16, "volume_Å3_per_atom": 16.28, "magnetic_order": "none", "dimensions_of_bonding": 3, "is_polar": false, "nearest_neighbours_Å": {"C–C": 1.3, "La–H": 2.44}, "neighbours": {"La": "4 H (1 at 2.44, 2 at 2.49 and 1 at 2.71 Å), 5 C (1 at 2.51, 2 at 2.79 and 2 at 2.86 Å) and 12 La at 3.77 to 4.22 Å", "C": "1 C at 1.30 Å and 5 La (1 at 2.51, 2 at 2.79 and 2 at 2.86 Å)", "H": "4 La (1 at 2.44, 2 at 2.49 and 1 at 2.71 Å)"}, "lowest_mixture_of_other_formulas": [{"formula": "LaH2", "space_group": "Fm-3m", "share_of_atoms": 0.5, "formation_energy_eV_per_atom": -0.737, "structure_is_from": "the Materials Project"}, {"formula": "LaC2", "space_group": "C2/c", "share_of_atoms": 0.5, "formation_energy_eV_per_atom": -0.324, "structure_is_from": "Alexandria"}], "energy_above_that_mixture_meV_per_atom": -22}, "notes_on_the_results": {"notes": ["Through its 5 C and 4 H, La shares faces with 3 La, and edges with 11 La.", "The LaC₂ in the mixture lies 2 meV per atom below a measured form, which is in space group I4/mmm (COD 4124622).", "The relaxed crystal is itself among the listed phases, one from OQMD.", "No lower state came from starting with parallel spins."]}, "run_times": {"relaxation_and_ground_state": ["The learned potential PET-MAD, first guess at the structure, which DFT may not use (6 atoms): 10 s on 4 vCPUs (AMD EPYC).", "r²SCAN single point, 5 runs (6 atoms): from 8 s (360 k-points, light settings) to 18 s (960 k-points) on 4 vCPUs (Intel Xeon), summing to 65 s.", "r²SCAN relaxation (6 atoms, 400 k-points, 8 steps): 17 s on 16 vCPUs (Intel Xeon).", "r²SCAN single point with band energies (6 atoms, 500 k-points, bands at 596 k-points): 11 s on 16 vCPUs (Intel Xeon).", "Together these used 12 vCPU-minutes."]}}